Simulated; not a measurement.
{"formula": "Ho2Ge2O7", "space_group": "P4_12_12", "property": "piezoelectric response", "method": {"name": "r²SCAN, from the Berry phases and stresses of strained cells, the Born charges and the vibrations at Γ, at 0 K", "program": "our DFT code", "known_error": "In our tests of r²SCAN on three crystals like wurtzite, d₃₃ was 2 to 20% from the measured one, and a soft crystal's coefficients, or those whose electrons' and atoms' parts largely cancel, can be much further off; none of those tests used our PAW files with 4f in the core."}, "notes": ["The coefficients are the independent ones of one domain, in Voigt's notation, with x along a and y in the plane of a and b. e is for a held strain, and d for a free crystal. Both change sign in the inverted crystal.", "The remaining notes are on the crystal's structure and ground state.", "A real form can lie above another if it is made at high pressure or temperature. DFT can also misrank two forms, as r²SCAN puts rutile above anatase, and hcp Co above bcc.", "Ho is calculated as trivalent, with its 4f electrons held in the core, so their moment and levels are left out. Its PAW file is pslibrary's, regenerated with an added f projector that was set by agreement with VASP.", "The gap in r²SCAN is usually too narrow, but the 4f levels that are left out, above all Pr's and Tb's, can really lie inside a wide gap, and make the real one narrower still."], "caution": "Some of these results are doubtful; see the notes after them.", "values": {"largest_longitudinal_e_C_per_m2": 0.0, "largest_longitudinal_d_pC_per_N": 0.0, "largest_shear_d_pC_per_N": 1.9, "size_of_hydrostatic_d_pC_per_N": 0.0, "largest_longitudinal_g_mV_m_per_N": 0.0, "largest_thickness_coupling_k2_percent": 0.0, "largest_shear_thickness_coupling_k2_percent": 0.0, "largest_clamped_film_e31f_C_per_m2": 0.09, "largest_harvesting_figure_GPa": 0.08, "e_C_per_m2": {"e14": -0.09}, "d_pC_per_N": {"d14": -1.9}, "elastic_constants_GPa": {"C11": 277, "C12": 96.3, "C13": 88.1, "C33": 295, "C44": 45.8, "C66": 57.6}}, "structure": {"cell": {"a": 6.778, "c": 12.351}, "sites": [["Ho", "8b", 0.1259, 0.3538, 0.1146], ["Ge", "8b", 0.1001, 0.1518, 0.631], ["O", "4a", 0.804, 0.804, 0], ["O", "8b", 0.0329, 0.0774, 0.8726], ["O", "8b", 0.0639, 0.6622, 0.1788], ["O", "8b", 0.1431, 0.3176, 0.2945]], "relaxed_in": "r²SCAN", "starting_structure": "a calculated one from the Materials Project"}, "ground_state": {"method": "r²SCAN", "program": "our DFT code", "energy_above_hull_meV_per_atom": 12, "magnetic_order_without_4f_moments": "none"}, "notes_on_the_results": {"notes": ["Its symmetry allows a shear response alone, and no longitudinal one. Of e₁₄, −0.01 comes from the electrons with the atoms held, and −0.08 from the atoms' shifts, to which the vibration at 167 cm⁻¹ (63% O, 23% Ho and 14% Ge, by kinetic energy) gives −0.05.", "A plate's most nearly longitudinal thickness vibration has a coupling k² of under 0.1%, however the plate is cut. A shear thickness vibration's k² is under 0.1% in any cut.", "In a film that its substrate holds in the plane, the transverse coefficient e₃₁,f, which is the charge on its faces for a stretch in the plane, is up to 0.09 C/m² in size, with the film's normal along (x, y, z) = (0.37, 0.92, 0.14). With that normal, e₃₁,f is −0.09 C/m² for a stretch along (x, y, z) = (0.70, −0.17, −0.69), against +0.08 for one across that. Of the −0.09, −0.01 comes from the electrons with the atoms held, and −0.08 from the atoms' shifts, to which the vibration at 167 cm⁻¹ (63% O, 23% Ho and 14% Ge, by kinetic energy) gives −0.06. The harvesting figure e₃₁,f²/ε is up to 0.08 GPa, with the normal along (x, y, z) = (0.36, 0.92, 0.13), where the film's relative permittivity is 10.1.", "The largest shear coefficient of any cut is 1.9 pC/N in size, with the field along any direction normal to c, and the shear in the plane normal to the field. The crystal isn't polar, so an equal pressure on all sides gives no polarisation.", "No total e here reaches 0.1 C/m², and two programs' values can differ by 0.02 C/m², so e and the figures that follow from it are rough.", "The remaining notes are on the crystal's structure and ground state.", "The crystal lies 12 meV per atom above another structure of this formula, one from the Materials Project in space group Fd-3m."]}, "run_times": {"this_property": ["Our DFT code, r²SCAN DFPT Γ-point phonons, permittivity and Born charges with their ground state (44 atoms, 16 k-points, 72-point k-mesh for the field's response in a reduced basis): 37 min on 16 vCPUs (Intel Xeon).", "Our DFT code, r²SCAN single point with Berry-phase polarisation, 2 runs (44 atoms, 32 k-points): 66 to 71 s each on 4 vCPUs (Intel Xeon).", "Our DFT code, r²SCAN single point with Berry-phase polarisation, 3 runs (44 atoms, 32 k-points): 28 to 47 s each on 16 vCPUs (Intel Xeon), summing to 1.8 min.", "Together these used 10 vCPU-hours."]}}